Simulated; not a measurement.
{"formula": "MnV2O4", "space_group": "Fd-3m", "property": "the elastic constants, and the bulk, shear and Young's moduli", "method": {"name": "small strains, starting from the crystal as relaxed in revPBE", "program": "our DFT code", "run_in": "revPBE", "as_run": ["Our DFT code strained the relaxed crystal, in revPBE."], "in_general": "The cell is strained slightly along each independent direction, its atoms are relaxed, and the elastic constants are read from the stresses, in the ground state's own method and magnetic order. The moduli are Hill's means for a dense polycrystal at 0 K. They say how a perfect crystal gives at first, and nothing of when it yields or breaks. Our DFT code, VASP or ABINIT gives the forces and stresses, and our own scripts fit the constants to them. Outside our DFT code they also relax the atoms, and they correct VASP's stress for its cutoff.", "caveats": ["The ground state's runs didn't search the filling of the open d or f shell, so a state of lower energy, perhaps with a gap, may have been missed."]}, "notes": ["Our DFT code strained the relaxed crystal, in revPBE."], "structure": {"origin_choice": 2, "cell": {"a": 8.546}, "sites": [["Mn", "8a", 0.125, 0.125, 0.125], ["V", "16d", 0.5, 0.5, 0.5], ["O", "32e", 0.2617, 0.2617, 0.2617]], "relaxed_in": "revPBE", "starting_structure": "a measured one from the Crystallography Open Database"}, "values": {"bulk_modulus_in_GPa": 159, "shear_modulus_in_GPa": 31, "Young's_modulus_in_GPa": 87}, "notes_on_the_results": {"notes": ["Elastic constants in GPa (atoms relaxed under strains of about 2%): C₁₁ = 185, C₁₂ = 146, C₄₄ = 41.8.", "A polycrystal, by Hill's mean: bulk modulus 159 GPa, shear modulus 31.0 GPa, Young's modulus 87.3 GPa, Poisson's ratio 0.41."]}, "run_times": {"this_calculation": ["Our DFT code, revPBE relaxation in a fixed cell for the elastic constants, 3 runs (14 atoms, 11×11×11 k-mesh, spin-polarised): from 14 s (3 steps) to 2.1 min (5 steps) on 16 vCPUs (AMD EPYC), summing to 4.0 min."]}}